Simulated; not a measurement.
{"formula": "BaYb2CuO5", "space_group": "Pnma", "property": "a calculation that gave no result", "of": "relaxed structure and ground state", "method": {"name": "SCAN", "program": "VASP 6.6.1", "in_general": "The crystal is relaxed with density functional theory in VASP, a plane-wave PAW code, using SCAN, a meta-GGA functional, with spin. DFT starts from a learned potential's guess (PET-MAD or PET-OMat) where that lies near the starting structure, and from the starting structure too where the guess goes far. A few collinear magnetic orders are tried wherever a moment survives, and the relaxation keeps the starting symmetry unless such an order lowers it. All this is at 0 K, for perfectly ordered crystals, without zero-point energy, spin–orbit coupling, a Hubbard U or long-range dispersion forces. VASP gives the energies, forces and stresses, and our own optimiser moves the atoms and the cell, with the stress corrected for the finite cutoff."}, "notes": ["Its times may leave out other runs that it had begun."], "structure": {"relaxed_in": null, "starting_structure": "a measured one from the Crystallography Open Database", "before_relaxation": {"space_group": "Pnma", "cell": {"a": 12.065, "b": 5.615, "c": 7.057}, "sites": [["Ba", "4c", 0.0952, 0.25, 0.0708], ["Yb", "4c", 0.2116, 0.25, 0.6176], ["Yb", "4c", 0.4262, 0.25, 0.8972], ["Cu", "4c", 0.3406, 0.25, 0.2874], ["O", "4c", 0.3989, 0.25, 0.5847], ["O", "8d", 0.0671, 0.5065, 0.6649], ["O", "8d", 0.2279, 0.0025, 0.3594]]}}, "notes_on_the_results": {"notes": ["It was stopped before it finished."]}, "run_times": {"this_calculation": ["The learned potential PET-MAD, first guess at the structure, which DFT may not use (36 atoms): 11 s on 4 vCPUs (Intel Xeon).", "VASP, SCAN single point (36 atoms, 12 k-points, spin-polarised, light settings): 3.0 h on 16 vCPUs (AMD EPYC).", "The learned potential PET-OMat, finite-difference Hessian to precondition DFT's relaxation (36 atoms): 17 s on 4 vCPUs (AMD EPYC).", "VASP, SCAN relaxation, unfinished (36 atoms, 48 k-points, spin-polarised): 5.0 h on 32 vCPUs (AMD EPYC).", "Together these used 207 vCPU-hours."]}}